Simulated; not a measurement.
{"formula": "YPd4CuZn2", "space_group": "R-3m", "property": "electric field gradients and quadrupole couplings", "method": {"name": "r²SCAN", "program": "our DFT code", "known_error": "In our tests on 74 crystals, 83 quadrupole couplings of various elements lay typically 10% from the measured ones, and within 25% four times in five, though small ones can be far off."}, "notes": ["The gradients are for atoms at rest. Vzz is the tensor's principal value of largest size. A coupling is the size of eQVzz/h, for the isotope's tabulated quadrupole moment Q (Stone, IAEA, INDC(NDS)-0833, 2021). A site's number counts its element's sites in the structure's order."], "caution": "Some of these results are doubtful; see the notes after them.", "structure": {"cell": {"a": 4.316, "c": 23.608}, "sites": [["Y", "3a", 0, 0, 0], ["Pd", "6c", 0, 0, 0.1271], ["Pd", "6c", 0, 0, 0.3945], ["Cu", "3b", 0, 0, 0.5], ["Zn", "6c", 0, 0, 0.2397]], "relaxed_in": "r²SCAN", "starting_structure": "a calculated one from the Alexandria database"}, "values": {"sites": {"Y": {"Vzz_1e21_V_per_m2": -5.2, "asymmetry": 0.0}, "Pd1": {"Vzz_1e21_V_per_m2": 3.74, "asymmetry": 0.0, "isotope": "105Pd", "quadrupole_coupling_size_MHz": 59.7, "highest_NQR_line_MHz": 17.9}, "Pd2": {"Vzz_1e21_V_per_m2": 1.56, "asymmetry": 0.0, "isotope": "105Pd", "quadrupole_coupling_size_MHz": 24.8, "highest_NQR_line_MHz": 7.45}, "Cu": {"Vzz_1e21_V_per_m2": -0.9, "asymmetry": 0.0, "Vzz_axis": "along c (towards a neighbouring Pd)", "isotope": "63Cu", "quadrupole_coupling_size_MHz": 4.79, "highest_NQR_line_MHz": 2.39}, "Zn": {"Vzz_1e21_V_per_m2": 3.89, "asymmetry": 0.0, "isotope": "67Zn", "quadrupole_coupling_size_MHz": 11.5, "highest_NQR_line_MHz": 3.45}}}, "ground_state": {"method": "r²SCAN", "program": "our DFT code", "energy_above_hull_meV_per_atom": 94, "magnetic_order": "none"}, "notes_on_the_results": {"notes": ["At Cu, a coarser mesh of k-points changes the gradient by 7%.", "By Löwdin's projections, Cu's d orbitals hold 9.80 electrons, and dxy + dx²−y² − (dxz + dyz)/2 − dz² is +0.02, with z along the axis of Vzz. These counts move charge from anions to cations, so they compare only between sites with like neighbours, and to about 0.03 electron. A positive imbalance makes Vzz more positive, but uneven p orbitals, which aren't counted, often outweigh it.", "The gradient at Pd1 and Pd2 is what is left of large parts that cancel. In our repeats of gradients over 0.3 × 10²¹ V/m² that passed our other checks, our DFT code's and VASP's sizes differed by over a quarter at 3 of 36 sites of Pd and 12 of 55 of Pt.", "At Y, Pd1, Pd2 and Zn, a coarser mesh of k-points may change the gradient by up to a quarter, or by 0.04 × 10²¹ V/m² where it is small."]}, "run_times": {"this_property": ["Our DFT code, r²SCAN single point with electric field gradients, 2 runs (8 atoms): 16 s (3,200 k-points) and 16 s (1,728 k-points) on 16 vCPUs.", "Our DFT code, r²SCAN single point (8 atoms, 864 k-points): 52 s on 4 vCPUs (Intel Xeon).", "Together these used 12 vCPU-minutes."]}}